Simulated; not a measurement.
{"formula": "KAgO2", "space_group": "Pmmm", "property": "band gap", "method": {"name": "HSE06, without phonons or spin–orbit coupling, but for the values that name the coupling", "program": "dft", "known_error": "In our one test on a compound with trivalent Cu, Ag or Au, the mixed-valent AgO, HSE06's gap was a few tenths of an eV narrower than the measured one, though it often overstates other metals' gaps between d levels."}, "notes": ["HSE06's band edges were sought on its k-mesh, at points where the ground state's bands lie at or near their edges, and where its own levels pointed to a narrower gap. So a place that symmetry doesn't fix is usually taken from those bands, and is only rough.", "Coordinates of k are in the reciprocal axes of the conventional cell."], "values": {"band_gap_eV": 2.26, "gap_type": "indirect", "valence_top_at": "zone-boundary point k = (0.5, 0, 0.5)", "conduction_bottom_at": "near k = (0.28, 0.02, 0.5)", "least_direct_gap_eV": 2.75, "least_direct_gap_at": "near k = (0.37, 0, 0.5)", "band_gap_with_spin_orbit_eV": 2.27}, "structure": {"cell": {"a": 2.984, "b": 3.575, "c": 5.868}, "sites": [["K", "1a", 0, 0, 0], ["Ag", "1g", 0, 0.5, 0.5], ["O", "2t", 0.5, 0.5, 0.271]], "relaxed_in": "r²SCAN", "starting_structure": "a calculated one from the Materials Project"}, "ground_state": {"method": "r²SCAN", "program": "dft", "energy_above_hull_meV_per_atom": 0, "band_gap_eV": 0.98, "magnetic_order": "none"}, "notes_on_the_results": {"notes": ["The gap with spin–orbit coupling is HSE06's, plus the 0.01 eV that the coupling adds to the gap in r²SCAN on this structure.", "In hindsight, the test on AgO probably shows no error of HSE06's."]}, "run_times": {"this_property": ["HSE06 single point with band energies (4 atoms, 256 k-points, bands at 2 k-points): 6 s on 16 vCPUs (AMD EPYC).", "r²SCAN+SOC single point with band energies (4 atoms, 144 k-points, with a search for the band edges over many further k-points): 11 s on 4 vCPUs (Intel Xeon).", "Together these used 2.3 vCPU-minutes.", "Of these, the runs added for a study of the band edges with spin–orbit coupling (methods run: r²SCAN+SOC) used 44 vCPU-seconds.", "A calculation may also rest on runs that weren't added for it."]}}